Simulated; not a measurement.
{"material": "Al₀.₃₁₂₅Ga₀.₆₈₇₅N/Al₀.₆₂₅Ga₀.₃₇₅N on Al₀.₆₂₅Ga₀.₃₇₅N(10−10)", "family": "junctions of wurtzite nitrides and oxides", "design": {"substrate": "Al0.625Ga0.375N", "face": "10-10", "first": "Al0.3125Ga0.6875N", "second": "Al0.625Ga0.375N"}, "junction": "Al₀.₃₁₂₅Ga₀.₆₈₇₅N/Al₀.₆₂₅Ga₀.₃₇₅N on Al₀.₆₂₅Ga₀.₃₇₅N(10−10)", "substrate": "Al0.625Ga0.375N", "face": "10-10", "method": "VASP. Each layer is strained to the substrate's lattice and relaxed in r²SCAN+rVV10. Its band edges are HSE06's, plus the shift that spin–orbit coupling gives the valence edge in r²SCAN. A superlattice of the two, relaxed in r²SCAN, lines them up. An alloy's conduction edge is the centre of its lowest unfolded valley.", "check_against_measurements": {"summary": "Against ten measured wurtzite junctions, all with GaN or ZnO as one side, changes in the barrier for holes were worse than predicting none. That comes from ScAlN on GaN, which missed a second-hand value (Jin et al., 2020, as quoted by Lonergan et al., 2026) by 0.79 eV. Our DFT code gives the same barrier within 0.01, and the cause is unchecked. Scandium was left out of these rules after that was seen. The other nine missed by 0.07 on average, where their measured barriers average only 0.11 and none is over 0.25, so they miss the bar too. Of four barriers for electrons, two came out at about half the measured value, and one at over twice it. Larger barriers are unchecked, and the gaps weren't scored.", "properties": {"barrier for electrons": {"bar": "missed, with only four measured junctions against the six needed, which were 0.18 eV off on barriers that average 0.33", "least_change_taken_as_resolved": "0.35 eV"}, "barrier for holes": {"bar": "missed, with an error in a change of 0.25 eV, or 0.09 without one junction with scandium, where predicting no change has 0.17 and the bar is half of that", "least_change_taken_as_resolved": "0.35 eV"}}, "failed": {"barrier for holes, counting one junction with scandium, which was then left out of the family": "an error in a change of 0.25 eV, against a bar of 0.09 and 0.17 for predicting no change"}}, "limits": "The atoms are at rest and the interfaces abrupt. Each layer is taken as coherent and uniform, whether or not it could be grown so. This method's gaps are mostly too small, by up to about 0.3 eV in cubic III–V compounds, 0.5 in cubic II–VI ones and 0.9 in ZnO, so it can close a narrow gap that is really open. An alloy's small cell can split its top valence bands without any strain, which lifts its valence edge. The small cell also mixes the valleys, so the conduction edge can lie 0.3 eV above the cell's lowest level, and is then uncertain by about 0.1.", "definition": "A barrier is the step in energy that a carrier meets in passing from the first layer into the second, as the mean of the superlattice's two interfaces. For electrons it is the second layer's conduction edge less the first's, and for holes the first layer's valence edge less the second's.", "barriers_eV": {"HSE06": {"electrons": 0.356, "holes": 0.249}, "HSE06 with spin–orbit coupling": {"electrons": 0.356, "holes": 0.251}}, "alignment_as_calculated": "of type I, with both carriers in the first layer, though its smaller barrier is near enough to zero for the method's error to change the type", "first_layer": {"material": "Al0.3125Ga0.6875N", "cell": "one special quasirandom structure of 32 atoms", "unstrained_a_by_Vegards_law_A": 3.157, "mean_strain_in_plane_percent": -1.04, "strain_along_growth_axis_percent": 0.64, "mean_tensile_stress_in_plane_GPa": -4.7, "mean_bond_lengths_A": {"Al–N": 1.886, "Ga–N": 1.935}, "band_gap_eV": {"HSE06": 4.015, "HSE06 with spin–orbit coupling": 4.012}, "HSE06_valleys_above_conduction_edge_eV": {"Γ": [0.0], "U": [1.68, 1.74, 1.67], "K": [2.35], "M": [2.38, 2.61, 2.37]}, "r2SCAN_splitting_of_top_two_valence_bands_by_strain_and_the_cells_low_symmetry_eV": 0.011, "structure_before_relaxing": {"cell_A": [[10.098, 0.0, 0.0], [0.0, 6.264, 0.0], [0.0, -3.132, 5.503]], "symbols": ["Al", "N", "Ga", "N", "Al", "N", "Ga", "N", "Ga", "N", "Al", "N", "Al", "N", "Ga", "N", "Al", "N", "Ga", "N", "Ga", "N", "Ga", "N", "Ga", "N", "Ga", "N", "Ga", "N", "Ga", "N"], "positions_A": [[1.262, 0.0, 1.834], [3.156, 0.0, 1.834], [3.787, 1.566, 0.917], [0.631, 1.566, 0.917], [1.262, -1.566, 4.585], [3.156, -1.566, 4.585], [3.787, 0.0, 3.668], [0.631, 0.0, 3.668], [1.262, 3.132, 1.834], [3.156, 3.132, 1.834], [3.787, 4.698, 0.917], [0.631, 4.698, 0.917], [1.262, 1.566, 4.585], [3.156, 1.566, 4.585], [3.787, 3.132, 3.668], [0.631, 3.132, 3.668], [6.311, 0.0, 1.834], [8.205, 0.0, 1.834], [8.836, 1.566, 0.917], [5.68, 1.566, 0.917], [6.311, -1.566, 4.585], [8.205, -1.566, 4.585], [8.836, 0.0, 3.668], [5.68, 0.0, 3.668], [6.311, 3.132, 1.834], [8.205, 3.132, 1.834], [8.836, 4.698, 0.917], [5.68, 4.698, 0.917], [6.311, 1.566, 4.585], [8.205, 1.566, 4.585], [8.836, 3.132, 3.668], [5.68, 3.132, 3.668]]}, "structure_after_relaxing": {"cell_A": [[10.098, 0.0, 0.0], [0.0, 6.264, 0.0], [0.0, -3.132, 5.503]], "symbols": ["Al", "N", "Ga", "N", "Al", "N", "Ga", "N", "Ga", "N", "Al", "N", "Al", "N", "Ga", "N", "Al", "N", "Ga", "N", "Ga", "N", "Ga", "N", "Ga", "N", "Ga", "N", "Ga", "N", "Ga", "N"], "positions_A": [[1.258, -0.002, 1.835], [3.132, -0.036, 1.822], [3.765, 1.556, 0.914], [0.68, 1.529, 0.894], [1.244, -1.563, 4.588], [3.117, -1.563, 4.596], [3.754, 0.0, 3.663], [0.702, 0.003, 3.656], [1.259, 3.135, 1.833], [3.193, 3.165, 1.82], [3.761, 4.706, 0.914], [0.675, 4.736, 0.89], [1.257, 1.563, 4.591], [3.138, 1.561, 4.638], [3.753, 3.13, 3.674], [0.69, 3.129, 3.7], [6.283, -0.005, 1.833], [8.165, -0.003, 1.844], [8.835, 1.557, 0.919], [5.704, 1.532, 0.927], [6.298, -1.56, 4.587], [8.232, -1.563, 4.591], [8.847, 0.002, 3.656], [5.694, 0.002, 3.619], [6.286, 3.14, 1.832], [8.227, 3.134, 1.841], [8.837, 4.707, 0.917], [5.647, 4.737, 0.928], [6.287, 1.564, 4.595], [8.221, 1.562, 4.594], [8.846, 3.129, 3.668], [5.683, 3.133, 3.664]]}}, "second_layer": {"material": "Al0.625Ga0.375N", "cell": "one special quasirandom structure of 32 atoms", "unstrained_a_by_Vegards_law_A": 3.132, "mean_strain_in_plane_percent": 0.0, "strain_along_growth_axis_percent": -0.05, "mean_tensile_stress_in_plane_GPa": -0.4, "mean_bond_lengths_A": {"Al–N": 1.892, "Ga–N": 1.941}, "band_gap_eV": {"HSE06": 4.621, "HSE06 with spin–orbit coupling": 4.62}, "HSE06_valleys_above_conduction_edge_eV": {"Γ": [0.0], "U": [1.29, 1.31, 1.29], "K": [1.68], "M": [2.09, 2.18, 2.09]}, "r2SCAN_splitting_of_top_two_valence_bands_by_strain_and_the_cells_low_symmetry_eV": 0.033, "structure_before_relaxing": {"cell_A": [[10.098, 0.0, 0.0], [0.0, 6.264, 0.0], [0.0, -3.132, 5.425]], "symbols": ["Al", "N", "Al", "N", "Al", "N", "Ga", "N", "Al", "N", "Al", "N", "Al", "N", "Ga", "N", "Al", "N", "Ga", "N", "Ga", "N", "Al", "N", "Al", "N", "Ga", "N", "Ga", "N", "Al", "N"], "positions_A": [[1.262, 0.0, 1.808], [3.156, 0.0, 1.808], [3.787, 1.566, 0.904], [0.631, 1.566, 0.904], [1.262, -1.566, 4.521], [3.156, -1.566, 4.521], [3.787, 0.0, 3.617], [0.631, 0.0, 3.617], [1.262, 3.132, 1.808], [3.156, 3.132, 1.808], [3.787, 4.698, 0.904], [0.631, 4.698, 0.904], [1.262, 1.566, 4.521], [3.156, 1.566, 4.521], [3.787, 3.132, 3.617], [0.631, 3.132, 3.617], [6.311, 0.0, 1.808], [8.205, 0.0, 1.808], [8.836, 1.566, 0.904], [5.68, 1.566, 0.904], [6.311, -1.566, 4.521], [8.205, -1.566, 4.521], [8.836, 0.0, 3.617], [5.68, 0.0, 3.617], [6.311, 3.132, 1.808], [8.205, 3.132, 1.808], [8.836, 4.698, 0.904], [5.68, 4.698, 0.904], [6.311, 1.566, 4.521], [8.205, 1.566, 4.521], [8.836, 3.132, 3.617], [5.68, 3.132, 3.617]]}, "structure_after_relaxing": {"cell_A": [[10.098, 0.0, 0.0], [0.0, 6.264, 0.0], [0.0, -3.132, 5.422]], "symbols": ["Al", "N", "Al", "N", "Al", "N", "Ga", "N", "Al", "N", "Al", "N", "Al", "N", "Ga", "N", "Al", "N", "Ga", "N", "Ga", "N", "Al", "N", "Al", "N", "Ga", "N", "Ga", "N", "Al", "N"], "positions_A": [[1.262, -0.0, 1.807], [3.152, 0.0, 1.766], [3.761, 1.566, 0.905], [0.693, 1.566, 0.909], [1.235, -1.566, 4.515], [3.124, -1.566, 4.558], [3.758, -0.0, 3.615], [0.648, -0.0, 3.606], [1.262, 3.132, 1.807], [3.152, 3.132, 1.766], [3.761, 4.698, 0.905], [0.693, 4.698, 0.909], [1.235, 1.566, 4.515], [3.124, 1.566, 4.558], [3.758, 3.132, 3.615], [0.648, 3.132, 3.606], [6.285, 0.0, 1.802], [8.178, 0.0, 1.846], [8.84, 1.566, 0.915], [5.668, 1.566, 0.941], [6.316, -1.566, 4.524], [8.271, -1.566, 4.482], [8.845, 0.0, 3.607], [5.699, -0.0, 3.58], [6.285, 3.132, 1.802], [8.178, 3.132, 1.846], [8.84, 4.698, 0.915], [5.668, 4.698, 0.941], [6.316, 1.566, 4.524], [8.271, 1.566, 4.482], [8.845, 3.132, 3.607], [5.699, 3.132, 3.58]]}}, "superlattice_before_relaxing": {"cell_A": [[10.098, 0.0, 0.0], [0.0, 6.264, 0.0], [0.0, 0.0, 21.85]], "symbols": ["Al", "N", "Ga", "N", "Al", "N", "Ga", "N", "Ga", "N", "Al", "N", "Al", "N", "Ga", "N", "Al", "N", "Ga", "N", "Ga", "N", "Ga", "N", "Ga", "N", "Ga", "N", "Ga", "N", "Ga", "N", "Al", "N", "Ga", "N", "Al", "N", "Ga", "N", "Ga", "N", "Al", "N", "Al", "N", "Ga", "N", "Al", "N", "Ga", "N", "Ga", "N", "Ga", "N", "Ga", "N", "Ga", "N", "Ga", "N", "Ga", "N", "Al", "N", "Al", "N", "Al", "N", "Ga", "N", "Al", "N", "Al", "N", "Al", "N", "Ga", "N", "Al", "N", "Ga", "N", "Ga", "N", "Al", "N", "Al", "N", "Ga", "N", "Ga", "N", "Al", "N", "Al", "N", "Al", "N", "Al", "N", "Ga", "N", "Al", "N", "Al", "N", "Al", "N", "Ga", "N", "Al", "N", "Ga", "N", "Ga", "N", "Al", "N", "Al", "N", "Ga", "N", "Ga", "N", "Al", "N"], "positions_A": [[1.258, 6.262, 1.835], [3.132, 6.228, 1.822], [3.765, 1.556, 0.914], [0.68, 1.529, 0.894], [1.244, 4.701, 4.588], [3.117, 4.701, 4.596], [3.754, 0.0, 3.663], [0.702, 0.003, 3.656], [1.259, 3.135, 1.833], [3.193, 3.165, 1.82], [3.761, 4.706, 0.914], [0.675, 4.736, 0.89], [1.257, 1.563, 4.591], [3.138, 1.561, 4.638], [3.753, 3.13, 3.674], [0.69, 3.129, 3.7], [6.283, 6.259, 1.833], [8.165, 6.261, 1.844], [8.835, 1.557, 0.919], [5.704, 1.532, 0.927], [6.298, 4.704, 4.587], [8.232, 4.701, 4.591], [8.847, 0.002, 3.656], [5.694, 0.002, 3.619], [6.286, 3.14, 1.832], [8.227, 3.134, 1.841], [8.837, 4.707, 0.917], [5.647, 4.737, 0.928], [6.287, 1.564, 4.595], [8.221, 1.562, 4.594], [8.846, 3.129, 3.668], [5.683, 3.133, 3.664], [1.258, 3.13, 7.338], [3.132, 3.096, 7.325], [3.765, 4.688, 6.416], [0.68, 4.661, 6.397], [1.244, 1.569, 10.091], [3.117, 1.569, 10.099], [3.754, 3.132, 9.166], [0.702, 3.135, 9.159], [1.259, 0.003, 7.336], [3.193, 0.033, 7.323], [3.761, 1.574, 6.417], [0.675, 1.604, 6.393], [1.257, 4.695, 10.094], [3.138, 4.693, 10.14], [3.753, 6.262, 9.177], [0.69, 6.261, 9.203], [6.283, 3.127, 7.336], [8.165, 3.129, 7.347], [8.835, 4.689, 6.422], [5.704, 4.664, 6.43], [6.298, 1.572, 10.09], [8.232, 1.569, 10.094], [8.847, 3.134, 9.159], [5.694, 3.134, 9.122], [6.286, 0.008, 7.335], [8.227, 0.002, 7.344], [8.837, 1.575, 6.42], [5.647, 1.605, 6.431], [6.287, 4.696, 10.098], [8.221, 4.694, 10.097], [8.846, 6.261, 9.171], [5.683, 0.001, 9.167], [1.262, 6.264, 12.813], [3.152, 0.0, 12.772], [3.761, 1.566, 11.911], [0.693, 1.566, 11.915], [1.235, 4.698, 15.52], [3.124, 4.698, 15.564], [3.758, -0.0, 14.62], [0.648, 6.264, 14.611], [1.262, 3.132, 12.813], [3.152, 3.132, 12.772], [3.761, 4.698, 11.911], [0.693, 4.698, 11.915], [1.235, 1.566, 15.52], [3.124, 1.566, 15.564], [3.758, 3.132, 14.62], [0.648, 3.132, 14.611], [6.285, 0.0, 12.807], [8.178, 0.0, 12.852], [8.84, 1.566, 11.92], [5.668, 1.566, 11.946], [6.316, 4.698, 15.53], [8.271, 4.698, 15.487], [8.845, 0.0, 14.613], [5.699, 6.264, 14.586], [6.285, 3.132, 12.807], [8.178, 3.132, 12.852], [8.84, 4.698, 11.92], [5.668, 4.698, 11.946], [6.316, 1.566, 15.53], [8.271, 1.566, 15.487], [8.845, 3.132, 14.613], [5.699, 3.132, 14.586], [1.262, 3.132, 18.235], [3.152, 3.132, 18.194], [3.761, 4.698, 17.333], [0.693, 4.698, 17.337], [1.235, 1.566, 20.943], [3.124, 1.566, 20.986], [3.758, 3.132, 20.042], [0.648, 3.132, 20.034], [1.262, 6.264, 18.235], [3.152, 0.0, 18.194], [3.761, 1.566, 17.333], [0.693, 1.566, 17.337], [1.235, 4.698, 20.943], [3.124, 4.698, 20.986], [3.758, -0.0, 20.042], [0.648, 6.264, 20.034], [6.285, 3.132, 18.23], [8.178, 3.132, 18.274], [8.84, 4.698, 17.343], [5.668, 4.698, 17.368], [6.316, 1.566, 20.952], [8.271, 1.566, 20.91], [8.845, 3.132, 20.035], [5.699, 3.132, 20.008], [6.285, 0.0, 18.23], [8.178, 0.0, 18.274], [8.84, 1.566, 17.343], [5.668, 1.566, 17.368], [6.316, 4.698, 20.952], [8.271, 4.698, 20.91], [8.845, 0.0, 20.035], [5.699, 6.264, 20.008]]}, "superlattice_after_relaxing": {"cell_A": [[10.098, 0.0, 0.0], [0.0, 6.264, 0.0], [0.0, 0.0, 21.85]], "symbols": ["Al", "N", "Ga", "N", "Al", "N", "Ga", "N", "Ga", "N", "Al", "N", "Al", "N", "Ga", "N", "Al", "N", "Ga", "N", "Ga", "N", "Ga", "N", "Ga", "N", "Ga", "N", "Ga", "N", "Ga", "N", "Al", "N", "Ga", "N", "Al", "N", "Ga", "N", "Ga", "N", "Al", "N", "Al", "N", "Ga", "N", "Al", "N", "Ga", "N", "Ga", "N", "Ga", "N", "Ga", "N", "Ga", "N", "Ga", "N", "Ga", "N", "Al", "N", "Al", "N", "Al", "N", "Ga", "N", "Al", "N", "Al", "N", "Al", "N", "Ga", "N", "Al", "N", "Ga", "N", "Ga", "N", "Al", "N", "Al", "N", "Ga", "N", "Ga", "N", "Al", "N", "Al", "N", "Al", "N", "Al", "N", "Ga", "N", "Al", "N", "Al", "N", "Al", "N", "Ga", "N", "Al", "N", "Ga", "N", "Ga", "N", "Al", "N", "Al", "N", "Ga", "N", "Ga", "N", "Al", "N"], "positions_A": [[1.262, 6.262, 1.844], [3.136, 6.229, 1.83], [3.766, 1.555, 0.912], [0.682, 1.525, 0.903], [1.25, 4.701, 4.592], [3.122, 4.701, 4.602], [3.759, 0.001, 3.669], [0.708, 0.002, 3.662], [1.264, 3.135, 1.836], [3.2, 3.165, 1.825], [3.763, 4.708, 0.922], [0.676, 4.74, 0.902], [1.262, 1.563, 4.595], [3.142, 1.562, 4.643], [3.758, 3.129, 3.679], [0.696, 3.129, 3.704], [6.287, 6.26, 1.84], [8.167, 6.262, 1.838], [8.838, 1.555, 0.909], [5.712, 1.528, 0.928], [6.304, 4.703, 4.591], [8.239, 4.701, 4.589], [8.853, 0.002, 3.652], [5.699, 0.001, 3.624], [6.288, 3.139, 1.834], [8.23, 3.134, 1.831], [8.839, 4.709, 0.907], [5.653, 4.74, 0.931], [6.293, 1.562, 4.598], [8.228, 1.563, 4.591], [8.852, 3.13, 3.662], [5.689, 3.133, 3.667], [1.263, 3.128, 7.338], [3.136, 3.092, 7.327], [3.771, 4.688, 6.424], [0.687, 4.661, 6.401], [1.261, 1.574, 10.098], [3.139, 1.57, 10.138], [3.758, 3.125, 9.169], [0.71, 3.131, 9.157], [1.265, 0.003, 7.343], [3.2, 0.036, 7.33], [3.768, 1.573, 6.42], [0.681, 1.602, 6.396], [1.261, 4.689, 10.094], [3.141, 4.693, 10.128], [3.758, 6.269, 9.186], [0.7, 6.264, 9.214], [6.291, 3.126, 7.336], [8.172, 3.129, 7.346], [8.842, 4.689, 6.422], [5.711, 4.664, 6.434], [6.292, 1.576, 10.102], [8.229, 1.571, 10.101], [8.853, 3.131, 9.159], [5.698, 3.131, 9.118], [6.293, 0.008, 7.343], [8.236, 0.002, 7.349], [8.843, 1.574, 6.419], [5.654, 1.603, 6.435], [6.292, 4.687, 10.099], [8.23, 4.693, 10.099], [8.853, 6.265, 9.178], [5.69, 0.0, 9.177], [1.258, 6.264, 12.804], [3.147, -0.0, 12.764], [3.761, 1.567, 11.912], [0.69, 1.569, 11.907], [1.23, 4.698, 15.517], [3.118, 4.698, 15.558], [3.753, -0.0, 14.615], [0.644, 6.264, 14.606], [1.258, 3.132, 12.81], [3.147, 3.132, 12.768], [3.759, 4.696, 11.905], [0.692, 4.694, 11.904], [1.23, 1.566, 15.518], [3.119, 1.566, 15.561], [3.753, 3.132, 14.617], [0.643, 3.132, 14.609], [6.282, -0.001, 12.801], [8.175, -0.001, 12.855], [8.836, 1.568, 11.929], [5.66, 1.569, 11.947], [6.31, 4.698, 15.526], [8.266, 4.698, 15.487], [8.84, -0.0, 14.613], [5.695, 6.264, 14.581], [6.282, 3.132, 12.808], [8.175, 3.132, 12.859], [8.837, 4.696, 11.927], [5.66, 4.694, 11.945], [6.31, 1.566, 15.527], [8.266, 1.566, 15.487], [8.84, 3.132, 14.616], [5.694, 3.132, 14.584], [1.257, 3.133, 18.235], [3.147, 3.135, 18.192], [3.756, 4.698, 17.326], [0.686, 4.697, 17.333], [1.216, 1.561, 20.937], [3.098, 1.565, 20.946], [3.753, 3.139, 20.041], [0.641, 3.136, 20.036], [1.257, 6.263, 18.229], [3.146, -0.003, 18.188], [3.755, 1.567, 17.332], [0.688, 1.567, 17.335], [1.231, 4.704, 20.944], [3.119, 4.699, 21.001], [3.752, -0.007, 20.035], [0.64, 6.261, 20.024], [6.277, 3.133, 18.23], [8.171, 3.132, 18.273], [8.833, 4.698, 17.34], [5.661, 4.697, 17.365], [6.322, 1.561, 20.94], [8.275, 1.565, 20.9], [8.838, 3.135, 20.033], [5.695, 3.133, 20.012], [6.277, 0.0, 18.223], [8.17, -0.0, 18.268], [8.834, 1.567, 17.341], [5.66, 1.568, 17.366], [6.309, 4.705, 20.95], [8.262, 4.7, 20.905], [8.839, -0.003, 20.026], [5.692, 6.265, 19.998]]}, "run_times": ["r²SCAN+rVV10 relaxation of a strained layer in VASP, 2 runs (32 atoms): 1,161 to 1,180 s each on 16 vCPUs (AMD EPYC, Intel Xeon).", "r²SCAN and HSE06 levels of a strained layer in VASP, 2 runs (32 atoms): 1,288 to 2,688 s each on 16 vCPUs (AMD EPYC, Intel Xeon).", "r²SCAN levels of a strained layer, without and with spin–orbit coupling, in VASP, 2 runs (32 atoms): 648 to 957 s each on 16 vCPUs (AMD EPYC).", "r²SCAN relaxation of the superlattice in VASP (128 atoms): 1,048 s on 60 vCPUs (Intel Xeon)."]}